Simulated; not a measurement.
{"formula": "Ag3Cl2F", "space_group": "I4/mmm", "property": "relaxed structure and formation energy", "method": {"name": "r²SCAN", "program": "dft", "known_error": "On oxides and halides in our tests, it missed measured formation enthalpies by 0.07 eV per atom and volumes by 1% on average. Its competing phases and elements may have used any of our builds. Put on one zero, their energies agreed within 0.13 meV per atom in nine of ten, but about one magnetic run in fifty ended in another state."}, "notes": ["A learned potential took the relaxation's first steps, and DFT finished it. No distortion of lower symmetry was looked for, except any that an order of spins or orbitals brings, so the crystal may be unstable against one.", "The hull is built from a list of measured and predicted phases of these elements, in the same method. Most of those were relaxed by a learned potential and then loosely by DFT, which in a few left the potential's cell as it was.", "In our tests the cohesive energies of 22 transition metals missed by 0.4 eV per atom on average, and a compound carries its elements' errors in proportion.", "A label such as Ag1 counts that element's sites, in the structure's order.", "The formation energy is relative to fcc Ag, Cl₂ molecules and F₂ molecules.", "r²SCAN puts Cu's and Ag's filled d levels too high, so such a compound's gap is typically 1 to 2 eV too narrow, and can close."], "structure": {"cell": {"a": 3.843, "c": 15.645}, "sites": [["Ag", "2a", 0, 0, 0], ["Ag", "4e", 0, 0, 0.3487], ["Cl", "4e", 0, 0, 0.1629], ["F", "2b", 0, 0, 0.5]], "relaxed_in": "r²SCAN", "before_relaxation": {"source": "a calculated one, made by putting other elements into a structure from the Materials Project or the Crystallography Open Database and relaxing it with the learned potential PET-OMat", "space_group": "I4/mmm", "cell": {"a": 3.907, "c": 15.77}, "sites": [["Ag", "2a", 0, 0, 0], ["Ag", "4e", 0, 0, 0.3484], ["Cl", "4e", 0, 0, 0.1614], ["F", "2b", 0, 0, 0.5]]}}, "values": {"formation_energy_eV_per_atom": -0.799, "energy_above_hull_meV_per_atom": 15, "cohesive_energy_eV_per_atom": 2.81, "band_gap_eV": 1.12, "gap_is_direct": false, "least_direct_gap_eV": 2.47, "density_g_per_cm3": 5.94, "volume_Å3_per_atom": 19.26, "magnetic_order": "none", "dimensions_of_bonding": 3, "is_polar": false, "nearest_neighbours_Å": {"Ag–F": 2.37, "Ag–Cl": 2.55}, "neighbours": {"Ag1": "2 Cl at 2.55 Å and 4 F at 2.72 Å", "Ag2": "1 F at 2.37 Å and 5 Cl (4 at 2.72 and 1 at 2.91 Å) [AgFCl₅ octahedron, angles 86 to 94°]", "Cl": "6 Ag (1 at 2.55, 4 at 2.72 and 1 at 2.91 Å)", "F": "6 Ag (2 at 2.37 and 4 at 2.72 Å, the nearest two 180° apart)"}, "shortest_distances_of_other_pairs_Å": {"Ag–Ag": 3.6}, "lowest_mixture_of_other_formulas": [{"formula": "AgCl", "space_group": "Fm-3m", "share_of_atoms": 0.667, "formation_energy_eV_per_atom": -0.642, "structure_is_from": "the Materials Project"}, {"formula": "AgF", "space_group": "P6_3/mmc", "share_of_atoms": 0.333, "formation_energy_eV_per_atom": -1.159, "structure_is_from": "our own calculations"}], "energy_above_that_mixture_meV_per_atom": 15}, "notes_on_the_results": {"notes": ["Through its 2 Cl and 4 F, Ag1 shares edges with 12 Ag, and corners with 6 Ag (Ag–F/Cl–Ag 180°). Through its 5 Cl and 1 F, Ag2 shares edges with 12 Ag, and corners with 6 Ag (Ag–F/Cl–Ag 172 to 180°).", "The AgF in the mixture lies 20 meV per atom below a measured form, which is in space group Fm-3m (COD 9008598).", "Another structure of this formula, one from Alexandria in space group Cmc2_1, lies 2 meV per atom below the crystal, which counts as a tie, and its volume is about 2% larger.", "No lower state came from starting with parallel or opposed spins.", "The band gap is indirect, from the zone-boundary point k = (0.5, 0, 0.5) to Γ. The least direct gap lies at Γ. Here k is in the reciprocal axes of the conventional cell."]}, "run_times": {"relaxation_and_ground_state": ["The learned potential PET-MAD, first guess at the structure, which DFT may not use (6 atoms): 11 s on 4 vCPUs (AMD EPYC).", "r²SCAN single point, 6 runs: from 4 s (6 atoms, 400 k-points) to 14 s (12 atoms, 36 k-points, spin-polarised, light settings) on 4 vCPUs, summing to 46 s.", "r²SCAN relaxation (6 atoms, 72 k-points, 6 steps): 7 s on 4 vCPUs (Intel Xeon 6975P-C).", "r²SCAN single point with band energies, 2 runs (6 atoms, 72 k-points): 4 s (bands at 8 k-points) and 8 s (bands at 61 k-points) on 4 vCPUs (Intel Xeon 6975P-C).", "Together these used 5.1 vCPU-minutes."]}}